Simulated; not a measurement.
{"formula": "Pd2AgSn", "space_group": "Fm-3m", "property": "relaxed structure and formation energy", "method": {"name": "r²SCAN", "program": "dft", "known_error": "On alloys and other crystals with few anions or none in our tests, it missed measured formation enthalpies by 0.05 eV per atom and volumes by 1.5% on average. Its competing phases and elements may have used any of our builds. Put on one zero, their energies agreed within 0.13 meV per atom in nine of ten, but about one magnetic run in fifty ended in another state."}, "notes": ["A learned potential took the relaxation's first steps, and DFT finished it. No distortion of lower symmetry was looked for, except any that an order of spins or orbitals brings, so the crystal may be unstable against one.", "The values with spin–orbit coupling rest on a further run, with no atom moved. All the others leave it out.", "The hull is built from a list of measured and predicted phases of these elements, in the same method. Most of those were relaxed by a learned potential and then loosely by DFT, which in a few left the potential's cell as it was.", "In our tests the cohesive energies of 22 transition metals missed by 0.4 eV per atom on average, and a compound carries its elements' errors in proportion.", "The states at the Fermi level are averaged over about 0.1 eV.", "The formation energy is relative to fcc Pd (ferromagnetic in r²SCAN, unlike the real metal; the moments lower that metal by about 10 meV per Pd atom), fcc Ag and grey Sn.", "Our list of phases has no other structure of this formula, so none was compared.", "r²SCAN puts grey tin, the reference for Sn, about 0.1 eV per atom too far below white tin, the metal (against the real difference in Mehl et al., arXiv:2010.07168). So a metal's formation energy can be about 0.1 eV too high for each Sn atom, as our fit to measured intermetallics also finds, with a wide scatter. That changes its energy above the hull only where elemental Sn is a competing phase."], "structure": {"cell": {"a": 6.442}, "sites": [["Pd", "8c", 0.25, 0.25, 0.25], ["Ag", "4a", 0, 0, 0], ["Sn", "4b", 0.5, 0.5, 0.5]], "relaxed_in": "r²SCAN", "before_relaxation": {"source": "a calculated one from the Alexandria database", "space_group": "Fm-3m", "cell": {"a": 6.505}, "sites": [["Pd", "8c", 0.25, 0.25, 0.25], ["Ag", "4a", 0, 0, 0], ["Sn", "4b", 0.5, 0.5, 0.5]]}}, "values": {"formation_energy_eV_per_atom": -0.378, "energy_above_hull_meV_per_atom": 18, "cohesive_energy_eV_per_atom": 3.96, "band_gap_eV": 0.0, "states_at_fermi_level_per_eV_per_atom": 0.36, "unenhanced_sommerfeld_coefficient_mJ_per_K2_per_mol_of_atoms": 0.85, "density_g_per_cm3": 10.92, "volume_Å3_per_atom": 16.71, "magnetic_order": "none", "formation_energy_with_spin_orbit_eV_per_atom": -0.373, "band_gap_with_spin_orbit_eV": 0.0, "states_at_fermi_level_with_spin_orbit_per_eV_per_atom": 0.36, "dimensions_of_bonding": 3, "is_polar": false, "nearest_neighbours_Å": {"Pd–Ag": 2.79, "Pd–Sn": 2.79}, "neighbours": {"Pd": "4 Ag at 2.79 Å, 4 Sn at 2.79 Å and 6 Pd at 3.22 Å", "Ag": "8 Pd at 2.79 Å and 6 Sn at 3.22 Å", "Sn": "8 Pd at 2.79 Å and 6 Ag at 3.22 Å"}, "lowest_mixture_of_other_formulas": [{"formula": "Pd2Sn", "space_group": "Pnma", "share_of_atoms": 0.75, "formation_energy_eV_per_atom": -0.528, "structure_is_from": "the Materials Project"}, {"formula": "Ag", "share_of_atoms": 0.25}], "energy_above_that_mixture_meV_per_atom": 18}, "notes_on_the_results": {"notes": ["The relaxed crystal is itself among the listed phases, one from Alexandria.", "No lower state came from starting with parallel spins."]}, "run_times": {"relaxation_and_ground_state": ["The learned potential PET-MAD, first guess at the structure, which DFT may not use (4 atoms): 13 s on 4 vCPUs (AMD EPYC).", "r²SCAN single point, 4 runs (4 atoms): from 4 s (8×8×8 k-mesh, light settings) to 6 s (8×8×8 k-mesh, spin-polarised, light settings) on 4 vCPUs (AMD EPYC), summing to 20 s.", "r²SCAN relaxation, 2 runs (4 atoms): 8 s (8×8×8 k-mesh, 5 steps) and 12 s (15×15×15 k-mesh, 4 steps) on 4 vCPUs (AMD EPYC).", "r²SCAN single point with band energies (4 atoms, 9×9×9 k-mesh, bands at 132 k-points): 8 s on 4 vCPUs (AMD EPYC).", "r²SCAN single point with density of states (4 atoms, 13×13×13 k-mesh): 9 s on 4 vCPUs (AMD EPYC).", "r²SCAN+SOC single point with density of states (4 atoms, 13×13×13 k-mesh): 12 s on 16 vCPUs (AMD EPYC).", "Together these used 7.9 vCPU-minutes."]}}